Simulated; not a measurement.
{"formula": "NaBS4O14", "space_group": "P2_1/c", "property": "electric field gradients and quadrupole couplings", "method": {"name": "r²SCAN", "program": "dft", "known_error": "In our tests on 74 crystals, 83 quadrupole couplings of various elements lay typically 10% from the measured ones, and within 25% four times in five, though small ones can be far off."}, "notes": ["The gradients are for atoms at rest. Vzz is the tensor's principal value of largest size. A coupling is the size of eQVzz/h, for the isotope's tabulated quadrupole moment Q (Stone, IAEA, INDC(NDS)-0833, 2021). A site's number counts its element's sites in the structure's order.", "The remaining notes are on the crystal's structure and ground state.", "The gap in r²SCAN is typically 20 to 30% too narrow, by our tests."], "caution": "Some of these results are doubtful; see the notes after them.", "structure": {"cell": {"a": 10.998, "b": 8.654, "c": 12.754, "beta": 109.86}, "sites": [["Na", "4e", 0.1989, 0.2327, 0.0737], ["B", "4e", 0.2598, 0.727, 0.3319], ["S", "4e", 0.0813, 0.611, 0.6749], ["S", "4e", 0.1181, 0.5962, 0.9075], ["S", "4e", 0.3032, 0.0769, 0.8509], ["S", "4e", 0.4521, 0.6262, 0.2696], ["O", "4e", 0.0445, 0.1445, 0.8995], ["O", "4e", 0.0379, 0.7219, 0.9144], ["O", "4e", 0.0613, 0.5241, 0.7818], ["O", "4e", 0.1344, 0.0333, 0.4784], ["O", "4e", 0.1477, 0.7378, 0.2261], ["O", "4e", 0.1655, 0.514, 0.641], ["O", "4e", 0.2254, 0.1257, 0.7424], ["O", "4e", 0.2514, 0.6523, 0.9091], ["O", "4e", 0.2538, 0.5762, 0.3821], ["O", "4e", 0.3325, 0.179, 0.943], ["O", "4e", 0.3814, 0.5905, 0.1569], ["O", "4e", 0.3839, 0.7507, 0.3159], ["O", "4e", 0.4143, 0.1614, 0.1956], ["O", "4e", 0.4443, 0.023, 0.8475]], "relaxed_in": "r²SCAN", "starting_structure": "a calculated one from the Materials Project"}, "values": {"sites": {"Na": {"Vzz_1e21_V_per_m2": 0.53, "asymmetry": 0.96, "isotope": "23Na", "quadrupole_coupling_size_MHz": 1.34, "highest_NQR_line_MHz": 0.768}, "B": {"Vzz_1e21_V_per_m2": -0.33, "asymmetry": 0.71, "Vzz_axis": "at 35° to its shortest bond (to O)", "isotope": "11B", "quadrupole_coupling_size_MHz": 0.327, "highest_NQR_line_MHz": 0.177}, "S1": {"Vzz_1e21_V_per_m2": -7.87, "asymmetry": 0.93, "isotope": "33S", "quadrupole_coupling_size_MHz": 13.2, "highest_NQR_line_MHz": 7.49}, "S2": {"Vzz_1e21_V_per_m2": -8.19, "asymmetry": 0.83, "isotope": "33S", "quadrupole_coupling_size_MHz": 13.7, "highest_NQR_line_MHz": 7.63}, "S3": {"Vzz_1e21_V_per_m2": -8.25, "asymmetry": 0.81, "isotope": "33S", "quadrupole_coupling_size_MHz": 13.9, "highest_NQR_line_MHz": 7.64}, "S4": {"Vzz_1e21_V_per_m2": -8.8, "asymmetry": 0.75, "isotope": "33S", "quadrupole_coupling_size_MHz": 14.8, "highest_NQR_line_MHz": 8.05}, "O1": {"Vzz_1e21_V_per_m2": 12.4, "asymmetry": 0.23, "isotope": "17O", "quadrupole_coupling_size_MHz": 7.68, "highest_NQR_line_MHz": 2.28}, "O2": {"Vzz_1e21_V_per_m2": 12.1, "asymmetry": 0.12, "isotope": "17O", "quadrupole_coupling_size_MHz": 7.5, "highest_NQR_line_MHz": 2.24}, "O3": {"Vzz_1e21_V_per_m2": 17.6, "asymmetry": 0.83, "isotope": "17O", "quadrupole_coupling_size_MHz": 10.9, "highest_NQR_line_MHz": 2.96}, "O4": {"Vzz_1e21_V_per_m2": 12.3, "asymmetry": 0.25, "isotope": "17O", "quadrupole_coupling_size_MHz": 7.62, "highest_NQR_line_MHz": 2.26}, "O5": {"Vzz_1e21_V_per_m2": 15.6, "asymmetry": 0.5, "isotope": "17O", "quadrupole_coupling_size_MHz": 9.68, "highest_NQR_line_MHz": 2.78}, "O6": {"Vzz_1e21_V_per_m2": 12.2, "asymmetry": 0.16, "isotope": "17O", "quadrupole_coupling_size_MHz": 7.54, "highest_NQR_line_MHz": 2.25}, "O7": {"Vzz_1e21_V_per_m2": 12.2, "asymmetry": 0.13, "isotope": "17O", "quadrupole_coupling_size_MHz": 7.54, "highest_NQR_line_MHz": 2.26}, "O8": {"Vzz_1e21_V_per_m2": 15.2, "asymmetry": 0.54, "isotope": "17O", "quadrupole_coupling_size_MHz": 9.42, "highest_NQR_line_MHz": 2.69}, "O9": {"Vzz_1e21_V_per_m2": 15.6, "asymmetry": 0.56, "isotope": "17O", "quadrupole_coupling_size_MHz": 9.64, "highest_NQR_line_MHz": 2.74}, "O10": {"Vzz_1e21_V_per_m2": 12.2, "asymmetry": 0.31, "isotope": "17O", "quadrupole_coupling_size_MHz": 7.57, "highest_NQR_line_MHz": 2.23}, "O11": {"Vzz_1e21_V_per_m2": 11.6, "asymmetry": 0.16, "isotope": "17O", "quadrupole_coupling_size_MHz": 7.17, "highest_NQR_line_MHz": 2.14}, "O12": {"Vzz_1e21_V_per_m2": 15.4, "asymmetry": 0.59, "isotope": "17O", "quadrupole_coupling_size_MHz": 9.52, "highest_NQR_line_MHz": 2.7}, "O13": {"Vzz_1e21_V_per_m2": 12.3, "asymmetry": 0.31, "isotope": "17O", "quadrupole_coupling_size_MHz": 7.59, "highest_NQR_line_MHz": 2.24}, "O14": {"Vzz_1e21_V_per_m2": 16.5, "asymmetry": 0.92, "isotope": "17O", "quadrupole_coupling_size_MHz": 10.2, "highest_NQR_line_MHz": 2.74}}}, "ground_state": {"method": "r²SCAN", "program": "dft", "energy_above_hull_meV_per_atom": 0, "magnetic_order": "none"}, "notes_on_the_results": {"notes": ["By Löwdin's projections, B's p orbital along the axis of Vzz holds 0.58 electrons, and the two across it 0.56 each on average. These counts move charge from anions to cations, so they compare only between sites with like neighbours, and to about 0.03 electron. In our tests an imbalance of under 0.2 electron followed the gradient poorly.", "Where the asymmetry is near 1, Vzz's sign and axis say little."]}, "run_times": {"this_property": ["r²SCAN single point with electric field gradients (80 atoms, 36 k-points): 40 s on 16 vCPUs (AMD EPYC).", "r²SCAN single point (80 atoms, 36 k-points): 59 s on 16 vCPUs (AMD EPYC).", "Together these used 26 vCPU-minutes."]}}